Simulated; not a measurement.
{"formula": "Rh3SnB", "space_group": "P4/mbm", "property": "electric field gradients and quadrupole couplings", "method": {"name": "r²SCAN", "program": "dft", "known_error": "In our tests on 74 crystals, 83 quadrupole couplings of various elements lay typically 10% from the measured ones, and within 25% four times in five, though small ones can be far off."}, "notes": ["The gradients are for atoms at rest. Vzz is the tensor's principal value of largest size. A coupling is the size of eQVzz/h, for the isotope's tabulated quadrupole moment Q (Stone, IAEA, INDC(NDS)-0833, 2021). A site's number counts its element's sites in the structure's order.", "Spin–orbit coupling is left out, which can move the gradients at and beside Sn. In our tests it moved some heavy elements' by next to nothing, and Bi's in Bi₂Se₃ by over half."], "caution": "Some of these results are doubtful; see the notes after them.", "structure": {"cell": {"a": 5.722, "c": 4.249}, "sites": [["Rh", "2a", 0, 0, 0], ["Rh", "4h", 0.1914, 0.6914, 0.5], ["Sn", "2d", 0, 0.5, 0], ["B", "2b", 0, 0, 0.5]], "relaxed_in": "r²SCAN", "starting_structure": "a calculated one from the Open Quantum Materials Database"}, "values": {"sites": {"Rh1": {"Vzz_1e21_V_per_m2": -4.26, "asymmetry": 0.0}, "Rh2": {"Vzz_1e21_V_per_m2": 5.02, "asymmetry": 0.39}, "Sn": {"Vzz_1e21_V_per_m2": 20.1, "asymmetry": 0.16}, "B": {"Vzz_1e21_V_per_m2": 0.26, "asymmetry": 0.0, "Vzz_axis": "along c (towards a neighbouring Rh)", "isotope": "11B", "quadrupole_coupling_size_MHz": 0.251, "highest_NQR_line_MHz": 0.126}}}, "ground_state": {"method": "r²SCAN", "program": "dft", "energy_above_hull_meV_per_atom": 0, "magnetic_order": "none"}, "notes_on_the_results": {"notes": ["By Löwdin's projections, B's p orbital along the axis of Vzz holds 0.82 electrons, and the two across it 0.83 each on average. These counts move charge from anions to cations, so they compare only between sites with like neighbours, and to about 0.03 electron. In our tests an imbalance of under 0.2 electron followed the gradient poorly.", "At Rh1, Rh2 and Sn, a coarser mesh of k-points may change the gradient by up to a quarter, or by 0.04 × 10²¹ V/m² where it is small."]}, "run_times": {"this_property": ["r²SCAN single point with electric field gradients (10 atoms, 2,744 k-points): 17 s on 16 vCPUs (AMD EPYC).", "r²SCAN single point with electric field gradients (10 atoms, 1,280 k-points): 27 s on 4 vCPUs (AMD EPYC).", "r²SCAN single point (10 atoms, 576 k-points): 22 s on 4 vCPUs (AMD EPYC).", "Together these used 7.8 vCPU-minutes."]}}